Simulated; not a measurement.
{"material": "amorphous SiO₂/largely crystalline HfO₂ with an oxide layer of 75% La and 25% Ba", "family": "dipole layers between amorphous silica and largely crystalline hafnia", "design": {"dopant": "La", "codopant": "Ba", "share": 25}, "added_cations_1e14_per_cm2": {"Ba": 1.81, "La": 5.44}, "method": "Learned potentials made this structure. NEP89 quenched the two films, and PET-MAD relaxed them, and then, with every mass set to 25 u, melted the middle of the stack at 5000 K, held it at 3200 K for 4.5 ps, cooled it to 1400 K in 9 ps and then to 100 K, and relaxed it. r²SCAN at 500 eV (PAW, Γ point, dipole correction) then relaxed it for up to 12 steps, towards 0.12 eV/Å. Atoms tagged 0 stayed where the potentials put them, and those tagged 2 moved as one body. The undoped stacks' and crystalline oxides' values were calculated beforehand in the DFT code, with the same PAW files. A threshold shift is the vacuum step of a blank, which is the same stack with a layer of HfO₂, less this stack's.", "check_against_measurements": "This method missed its check: for six elements, differences between mean shifts were 0.32 V off, where 0.25 was allowed and predicting no change gives 0.44. That supports a large change's direction, and not its size. The other quantities are unchecked. No measured shift was compared for Ba.", "limits": "There is no silicon channel, gate metal or fixed charge, and the layer was put at the interface by hand. The potentials have no explicit long-range electrostatics. PET-MAD's energies favour large dipoles more than r²SCAN's do, so it probably exaggerates differences between layers. The slab's free faces can set its gap. The melt's height is fixed by an assumed volume for each oxide, which the added thickness mostly repeats.", "note": "This is one small glass. Its step scatters from glass to glass by 0.6 to 1.2 V, depending on the layer, so only the mean of many is a prediction. A state's shares are as the DFT code divides it among the atoms, and another division would give other shares.", "zero_of_the_shifts": "The blank only adds HfO₂ to HfO₂, which should shift nothing, yet its vacuum step lies 0.26 ± 0.05 V from that of the stack with no layer, for an unknown cause. So the zero of these shifts is unsure by about that much, and those from the blank were mostly more negative than the measured ones.", "threshold_shift_of_all_cells_V": {"mean": -0.888, "standard_error": 0.074, "cells": 128, "mean_from_the_stack_with_no_layer": -0.624}, "r2SCAN": {"vacuum_step_hafnia_less_silica_eV": -1.053, "slab_gap_eV": 3.919, "highest_filled_state_shares": {"O": 0.94, "Si": 0.0, "Hf": 0.04, "La": 0.01, "Ba": 0.0}, "lowest_empty_state_shares": {"O": 0.49, "Si": 0.01, "Hf": 0.35, "La": 0.13, "Ba": 0.02}, "threshold_shift_V": -0.637, "largest_force_left_eV_per_angstrom": 0.094, "dopants": {"Ba": {"effective_coordination_number": 5.59, "oxygen_bond_angstrom": 2.718, "share_of_its_oxygens_on_Si": 0.64, "share_of_its_oxygens_on_Hf": 0.36}, "La": {"effective_coordination_number": 5.29, "oxygen_bond_angstrom": 2.408, "share_of_its_oxygens_on_Si": 0.45, "share_of_its_oxygens_on_Hf": 0.45}}, "Si_O_Si_bridges": 43, "oxygens_on_one_Si": 10, "O_O_bonds": 0}, "structure_from_the_learned_potentials": {"cell_angstrom": [10.5, 10.5, 30.0], "elements": "O O O O O O O O O Si O O Si Si O Si Si Si O O O O O O O Si O O O O O Si O O O O O O O O O O Si Si Si O Si O O O Si O O O Si Si O O Si Si Si O Si O Si Si O O Si O Si Si O Hf O O O O O O O Hf Hf O O O Hf Hf O Hf O O O Hf Hf O Hf O O O Hf O O O O O O Hf O O O O Hf O O Hf O Hf Hf O O O O Hf O Hf O O O O O Hf O Hf Hf O Hf Hf O Hf O Hf O O O La La O La O La O O La Ba Ba O O O O La O O", "tags": "1001000100101011101011011101100011011110001100100000001011101111101100002221211212211121211222111111121212112122211111221221121112222212212221221111111111111111111", "positions_angstrom": [[2.743, 2.812, 10.308], [7.977, 2.748, 7.085], [0.426, 9.484, 7.667], [1.394, 0.536, 10.512], [2.584, 2.646, 5.957], [4.185, 0.449, 6.419], [9.515, 9.741, 5.481], [2.618, 4.6, 12.243], [2.039, 4.202, 7.984], [7.746, 1.691, 8.28], [0.021, 9.482, 12.293], [6.371, 1.012, 7.824], [2.559, 1.332, 9.681], [0.568, 9.525, 6.041], [6.951, 2.184, 12.358], [5.367, 5.273, 9.894], [1.619, 5.788, 11.751], [9.56, 9.828, 8.455], [6.242, 10.437, 10.653], [1.297, 8.131, 5.543], [8.532, 6.048, 10.402], [3.974, 0.615, 9.855], [8.597, 4.931, 5.844], [8.054, 8.294, 11.74], [7.534, 2.133, 9.829], [3.564, 3.446, 11.597], [0.085, 3.268, 6.456], [4.187, 8.681, 10.727], [6.027, 6.631, 10.615], [8.351, 9.051, 7.7], [9.152, 0.88, 8.285], [5.559, 10.349, 7.077], [9.82, 2.774, 14.511], [7.44, 5.975, 12.756], [2.138, 6.81, 7.719], [0.948, 1.434, 12.92], [9.669, 9.189, 9.902], [1.759, 2.356, 15.395], [0.205, 5.627, 12.479], [9.245, 4.48, 8.427], [2.243, 1.184, 8.11], [7.773, 6.522, 7.795], [7.466, 6.81, 11.402], [4.53, 8.971, 14.834], [9.147, 3.828, 6.919], [1.614, 5.299, 5.661], [0.55, 1.716, 14.505], [8.038, 7.598, 5.458], [1.598, 0.23, 5.708], [6.657, 4.666, 9.054], [1.607, 3.85, 6.465], [4.051, 5.562, 8.977], [10.165, 6.702, 6.824], [6.602, 9.758, 5.937], [7.192, 1.191, 11.131], [1.216, 6.734, 6.384], [2.567, 9.784, 12.531], [5.192, 10.455, 14.843], [4.936, 9.841, 9.862], [2.69, 1.112, 6.54], [3.435, 8.448, 12.148], [2.375, 7.219, 12.162], [9.151, 9.435, 11.392], [1.622, 5.766, 10.108], [1.247, 0.098, 12.067], [8.066, 5.465, 8.975], [4.912, 4.224, 11.033], [8.569, 0.415, 11.561], [8.619, 6.443, 6.422], [5.19, 9.317, 8.308], [2.451, 5.576, 8.732], [8.099, 9.102, 6.088], [5.6, 3.912, 22.725], [4.131, 7.413, 24.112], [2.835, 2.166, 24.487], [1.791, 3.808, 18.759], [5.277, 9.162, 24.538], [8.547, 7.907, 15.735], [7.144, 5.526, 16.989], [8.13, 3.914, 22.535], [9.852, 7.399, 18.91], [6.717, 5.662, 23.016], [1.466, 2.166, 23.012], [9.464, 2.065, 20.841], [1.704, 2.474, 20.936], [4.286, 2.132, 20.008], [1.468, 9.164, 23.01], [0.517, 5.54, 19.053], [0.028, 2.162, 24.539], [4.956, 0.16, 20.532], [9.426, 0.542, 18.786], [2.836, 9.167, 24.485], [2.834, 5.669, 24.486], [4.13, 0.413, 24.115], [8.123, 0.455, 20.397], [7.218, 7.308, 18.838], [8.349, 3.764, 20.472], [10.164, 5.533, 17.048], [6.781, 2.081, 16.655], [2.991, 8.954, 15.306], [2.927, 7.415, 20.312], [2.88, 7.414, 22.528], [9.192, 9.194, 20.557], [5.275, 5.662, 24.538], [2.064, 6.767, 18.634], [8.085, 5.666, 24.491], [6.989, 3.792, 18.943], [5.473, 2.388, 18.206], [0.35, 3.915, 22.726], [6.222, 0.55, 18.97], [0.351, 7.415, 22.725], [0.029, 9.164, 24.538], [9.381, 7.414, 24.118], [4.052, 9.072, 19.928], [9.501, 5.544, 20.512], [5.99, 5.568, 19.042], [7.483, 4.034, 14.556], [3.143, 3.896, 20.33], [4.129, 3.912, 24.116], [8.131, 0.414, 22.533], [1.533, 0.559, 18.849], [8.087, 2.166, 24.492], [8.132, 7.413, 22.533], [0.302, 9.391, 19.106], [1.732, 5.547, 20.854], [6.718, 2.165, 23.018], [6.635, 9.49, 20.953], [4.334, 5.802, 20.254], [6.994, 5.614, 20.839], [2.88, 0.415, 22.529], [5.602, 0.415, 22.726], [9.383, 0.413, 24.116], [0.352, 0.414, 22.721], [1.466, 5.666, 23.012], [8.447, 7.31, 20.471], [5.277, 2.163, 24.542], [6.718, 9.164, 23.015], [0.453, 2.119, 19.462], [5.604, 7.413, 22.724], [9.38, 3.914, 24.119], [8.086, 9.167, 24.49], [8.654, 6.82, 17.28], [2.878, 3.915, 22.531], [0.028, 5.665, 24.54], [4.542, 4.283, 18.278], [6.17, 6.038, 14.765], [8.577, 3.474, 16.532], [0.741, 9.024, 17.252], [2.922, 4.094, 16.458], [6.926, 2.096, 20.966], [8.812, 3.981, 12.739], [3.999, 2.026, 16.945], [3.975, 2.369, 12.675], [2.282, 0.214, 16.624], [0.501, 8.13, 14.756], [7.129, 9.946, 16.632], [1.448, 8.786, 20.717], [9.716, 3.638, 18.827], [4.591, 4.432, 15.072], [5.462, 8.037, 15.779], [5.508, 2.313, 14.32], [0.273, 0.285, 15.182], [4.558, 8.232, 13.317]]}, "structure_after_r2SCAN": {"cell_angstrom": [10.5, 10.5, 30.0], "elements": "O O O O O O O O O Si O O Si Si O Si Si Si O O O O O O O Si O O O O O Si O O O O O O O O O O Si Si Si O Si O O O Si O O O Si Si O O Si Si Si O Si O Si Si O O Si O Si Si O Hf O O O O O O O Hf Hf O O O Hf Hf O Hf O O O Hf Hf O Hf O O O Hf O O O O O O Hf O O O O Hf O O Hf O Hf Hf O O O O Hf O Hf O O O O O Hf O Hf Hf O Hf Hf O Hf O Hf O O O La La O La O La O O La Ba Ba O O O O La O O", "tags": "1001000100101011101011011101100011011110001100100000001011101111101100002221211212211121211222111111121212112122211111221221121112222212212221221111111111111111111", "positions_angstrom": [[2.696, 2.738, 10.324], [7.977, 2.748, 7.085], [0.426, 9.484, 7.667], [1.395, 0.418, 10.474], [2.584, 2.646, 5.957], [4.185, 0.449, 6.419], [9.515, 9.741, 5.481], [2.646, 4.523, 12.228], [2.039, 4.202, 7.984], [7.746, 1.691, 8.28], [0.039, 9.355, 12.244], [6.371, 1.012, 7.824], [2.554, 1.265, 9.685], [0.568, 9.525, 6.041], [6.921, 2.031, 12.374], [5.357, 5.226, 9.904], [1.625, 5.687, 11.741], [9.56, 9.828, 8.455], [6.248, 10.336, 10.642], [1.297, 8.131, 5.543], [8.542, 6.038, 10.394], [3.983, 0.576, 9.872], [8.597, 4.931, 5.844], [8.064, 8.201, 11.793], [7.528, 2.078, 9.847], [3.569, 3.348, 11.589], [0.085, 3.268, 6.456], [4.163, 8.593, 10.665], [6.019, 6.539, 10.704], [8.351, 9.051, 7.7], [9.152, 0.88, 8.285], [5.559, 10.349, 7.077], [9.832, 2.5, 14.52], [7.514, 5.819, 12.775], [2.138, 6.81, 7.719], [0.974, 1.292, 12.887], [9.63, 9.123, 9.876], [1.772, 2.066, 15.402], [0.229, 5.523, 12.507], [9.245, 4.48, 8.427], [2.243, 1.184, 8.11], [7.773, 6.522, 7.795], [7.483, 6.706, 11.452], [4.47, 8.658, 14.788], [9.147, 3.828, 6.919], [1.614, 5.299, 5.661], [0.573, 1.459, 14.482], [8.038, 7.598, 5.458], [1.598, 0.23, 5.708], [6.657, 4.666, 9.054], [1.607, 3.85, 6.465], [4.051, 5.562, 8.977], [10.165, 6.702, 6.824], [6.602, 9.758, 5.937], [7.192, 1.09, 11.12], [1.216, 6.734, 6.384], [2.593, 9.674, 12.498], [5.012, 10.182, 14.927], [4.922, 9.785, 9.861], [2.69, 1.112, 6.54], [3.441, 8.333, 12.098], [2.37, 7.12, 12.135], [9.149, 9.337, 11.38], [1.605, 5.706, 10.101], [1.265, -0.037, 12.026], [8.066, 5.465, 8.975], [4.901, 4.112, 10.974], [8.577, 0.325, 11.549], [8.619, 6.443, 6.422], [5.19, 9.317, 8.308], [2.451, 5.576, 8.732], [8.099, 9.102, 6.088], [5.722, 3.44, 22.683], [4.252, 6.941, 24.07], [2.957, 1.694, 24.445], [1.862, 3.338, 18.738], [5.399, 8.691, 24.496], [8.51, 7.461, 15.697], [7.197, 5.146, 17.0], [8.252, 3.442, 22.493], [9.964, 6.949, 18.883], [6.839, 5.191, 22.974], [1.588, 1.694, 22.97], [9.574, 1.597, 20.8], [1.807, 2.004, 20.894], [4.374, 1.673, 20.004], [1.589, 8.693, 22.968], [0.587, 5.083, 19.02], [0.15, 1.691, 24.497], [5.053, -0.31, 20.51], [9.505, 0.088, 18.73], [2.958, 8.696, 24.443], [2.956, 5.197, 24.444], [4.252, -0.059, 24.073], [8.234, -0.011, 20.353], [7.315, 6.882, 18.835], [8.445, 3.296, 20.429], [10.194, 5.094, 17.013], [6.802, 1.676, 16.61], [2.922, 8.516, 15.21], [3.016, 6.935, 20.265], [3.002, 6.943, 22.486], [9.311, 8.746, 20.513], [5.397, 5.19, 24.495], [2.182, 6.251, 18.569], [8.207, 5.194, 24.449], [7.071, 3.341, 18.901], [5.523, 1.953, 18.195], [0.472, 3.443, 22.684], [6.26, 0.092, 18.911], [0.473, 6.943, 22.682], [0.151, 8.692, 24.496], [9.503, 6.942, 24.076], [4.17, 8.584, 19.931], [9.6, 5.085, 20.483], [6.086, 5.133, 19.043], [7.507, 3.757, 14.547], [3.245, 3.438, 20.302], [4.251, 3.44, 24.074], [8.252, -0.058, 22.491], [1.628, 0.111, 18.766], [8.209, 1.694, 24.45], [8.254, 6.941, 22.491], [0.397, 8.954, 19.038], [1.824, 5.085, 20.813], [6.84, 1.693, 22.975], [6.746, 9.032, 20.91], [4.442, 5.364, 20.273], [7.108, 5.148, 20.806], [3.002, -0.057, 22.487], [5.724, -0.057, 22.683], [9.505, -0.059, 24.074], [0.474, -0.058, 22.679], [1.588, 5.194, 22.97], [8.561, 6.869, 20.442], [5.399, 1.691, 24.5], [6.84, 8.692, 22.973], [0.559, 1.665, 19.423], [5.726, 6.941, 22.682], [9.502, 3.442, 24.077], [8.208, 8.695, 24.448], [8.734, 6.425, 17.263], [3.0, 3.443, 22.489], [0.15, 5.193, 24.498], [4.595, 3.839, 18.34], [6.23, 5.742, 14.802], [8.586, 3.103, 16.545], [0.74, 8.608, 17.168], [2.959, 3.753, 16.524], [7.036, 1.631, 20.915], [8.847, 3.773, 12.772], [4.037, 1.65, 16.929], [3.983, 2.26, 12.651], [2.311, -0.15, 16.512], [0.439, 7.83, 14.592], [7.114, 9.563, 16.579], [1.55, 8.306, 20.649], [9.8, 3.183, 18.795], [4.642, 4.132, 15.132], [5.437, 7.737, 15.708], [5.468, 2.023, 14.355], [0.307, -0.011, 15.081], [4.594, 8.082, 13.221]]}, "run_times": ["melt and quench of 2 cells with the learned potential PET-MAD, 64 runs (163 atoms): 2,052 to 6,384 s each on 4 vCPUs (AMD EPYC, Intel Xeon).", "r²SCAN relaxation, 128 runs (163 atoms): 150 to 1,364 s each on 16 vCPUs (AMD EPYC, Intel Xeon).", "HSE06 single point, 4 runs (163 atoms): 572 to 714 s each on 16 vCPUs (AMD EPYC)."]}